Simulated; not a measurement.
{"formula": "Cs2NaUBr6", "space_group": "Fm-3m", "property": "magnetic ground state among collinear orders", "method": {"name": "r²SCAN+U (U = 1 eV on uranium)", "program": "dft", "known_error": "On oxides and halides of Ce and uranium we have tested it on only two measured magnets, which are too few to give its error."}, "notes": ["The moments are spins alone, and a site's is that within a sphere whose radius is about 0.4 of its atom's shortest bond.", "The values with spin–orbit coupling rest on a further run, with no atom moved and the spins started along c. All the others leave it out. A small change in an actinide's spin doesn't show that the coupling matters little.", "The moments on uranium are the spins alone, without the orbital moment, which opposes the spin and is usually as large or larger. The real moments on uranium, and their order, may be quite different, or they may vanish.", "In our tests on UO₂, CeO₂ and CeF₃, the gap in r²SCAN+U was about 1 to 3 eV too narrow (against the measured gaps in Chen and Kaltsoyannis, J. Phys. Chem. C 126, 11426, 2022; Lukens et al., Chemical Science, 2023; and Itoh et al., Journal of Luminescence, 2009).", "With spin–orbit coupling a gap in r²SCAN+U is usually too narrow, so it needn't be nearer the real one than the gap without."], "caution": "Some of these results are doubtful; see the notes after them.", "structure": {"cell": {"a": 11.56}, "sites": [["Cs", "8c", 0.25, 0.25, 0.25], ["Na", "4a", 0, 0, 0], ["U", "4b", 0.5, 0.5, 0.5], ["Br", "24e", 0.2494, 0, 0]], "relaxed_in": "r²SCAN+U (U = 1 eV on uranium)", "starting_structure": "a calculated one from the Alexandria database"}, "values": {"magnetic_order": "ferromagnetic", "kind_of_order_is_decided_in_this_method": false, "net_moment_μB_per_formula_unit": 3.0, "magnetisation_T": 0.091, "site_moments_μB": {"U": 2.77}, "with_spin_orbit": {"sizes_of_spin_moments_μB": {"U": 2.67}, "net_spin_moment_μB_per_formula_unit": 2.9}, "without_it_on_the_same_k_points": {"sizes_of_spin_moments_μB": {"U": 2.77}, "net_spin_moment_μB_per_formula_unit": 3.0}, "list_of_orders": [{"order": "parallel spins", "energy_meV_per_magnetic_atom": 0}, {"order": "spins opposed in 2/3 of the U–U pairs at 8.17 Å", "energy_meV_per_magnetic_atom": 0.0}, {"order": "spins opposed in half of the U–U pairs at 8.17 Å", "energy_meV_per_magnetic_atom": 0.0}, {"order": "no moments", "energy_meV_per_magnetic_atom": 2821}]}, "ground_state": {"method": "r²SCAN+U", "program": "dft", "energy_above_hull_meV_per_atom": 2}, "notes_on_the_results": {"notes": ["By their coarse meshes of k-points, the list's energies can be several meV off.", "The magnetic order is undecided, since the lowest states are too close to rank with confidence. One of them has opposed spins and no net moment, and the values are for another. The spins lie 8.2 Å or more apart and hardly couple, so they would be paramagnetic at all but the lowest temperatures.", "This is the lowest state found from four collinear starts. The list's distances and energies, per U, are from rougher runs with fewer k-points, on the structure relaxed from parallel spins. With the full k-points, and relaxed only where that promised a gain, the best other state lies within 0.1 meV per U of it. The gap depends on the order: in r²SCAN+U and on the same k-points, another state, with opposed spins and no net moment, has a gap that is 0.07 eV wider. In the list, the state at +2821 is a metal.", "The electrons with a U may settle in several states, and this is the lowest that a search found in this cell."]}}